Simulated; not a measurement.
{"material": "amorphous Hf₀.₇Ga₀.₃O₁.₈₅ on GaN", "family": "amorphous insulators on GaN and silicon carbide", "design": {"channel": "GaN", "host": "Hf", "guest": "Ga", "share": 0.3, "nitrogen": 0}, "what": "one periodic stack of amorphous Hf₀.₇Ga₀.₃O₁.₈₅ and GaN(0001), with two interfaces", "formula": "Ga132Hf28H18N120O83", "method": "Quenched from the melt with the learned potential PET-MAD, and partly relaxed in r²SCAN with the channel's inner planes held. The barriers use this stack's line-up, HSE06 edges for the channel, and dielectric-dependent PBE0 edges for the vibrating glass. The channel is two mirrored halves, whose backs are capped with hydrogen and face each other across a gap.", "check_against_measurements": {"summary": "Barriers for holes were compared with 18 photoemission values from three groups, mostly of simple oxides on GaN. A change of insulator within one group's values was 0.63 eV off, against 1.03 eV for predicting no change, but among the metal oxides alone it was hardly better than predicting no change. Barriers for electrons failed the same check (1.6 eV off, no better than no change), and oxynitrides, the interface's own dipole and the other properties are unchecked.", "properties": {"barrier for holes": {"bar": "missed, with an error in a change of 0.63 eV, where 0.5 was allowed and predicting no change gives 1.03", "least_change_taken_as_resolved": "0.65 eV"}}, "failed": {"barrier for electrons": "an error in a change of 1.63 eV, against a bar of 0.50 and 1.60 for predicting no change"}}, "known_limit": "Against 12 measured cases on GaN and SiC, ten of this method's conduction edges were within about 0.8 eV, as often high as low. MgO's was about 3 eV too low, and that of an oxide of Al and Ti 1.5 eV too high. So a change in the barrier for electrons between insulators was no better than predicting none.", "caveats": ["By our own rule, a cell is partly crystallised if its cations' strongest Bragg peak is over half a perfect crystal's. Glassy ones have 0.15 to 0.4 of it, and some lie between.", "The hybrid's gaps of these glasses can miss those of real films by about 2 eV either way. Silica's is 9.9 eV against a measured 8.9 (Afanas'ev and Stesmans, 2000), and MgO's barriers on GaN are 2.3 eV for holes and 0.1 for electrons, against a measured 1.2 and 2.8 (Supardan and colleagues, 2019)."], "against_photoemission": "This very pair wasn't compared. In the check's HfO₂ on GaN, the barrier for holes is 0.31 eV above the median of 2 series of measurements (whose values span 1.3 eV). This design may miss by another amount.", "quench_ps": 13.8, "partly_crystallised": false, "strongest_bragg_peak_of_the_cations": 0.236, "barriers_ev": {"electrons": 1.678, "holes": 1.136}, "r2scan_gap_at_one_k_point_ev": 2.132, "largest_force_left_ev_angstrom": 0.087, "structure_from_learned_potential": {"lattice_angstrom": [[9.567, 5.524, 0.0], [-9.567, 5.524, 0.0], [0.0, 0.0, 46.633]], "sites_fractional": [["Ga", 0.0042, 0.4982, 0.6], ["Ga", 0.1697, 0.8325, 0.6004], ["Ga", 0.0021, 0.0011, 0.6003], ["Ga", 0.1677, 0.3305, 0.5996], ["Ga", 0.3355, 0.6644, 0.5999], ["Ga", 0.3311, 0.1615, 0.6033], ["Ga", 0.5046, 0.4993, 0.6046], ["Ga", 0.6706, 0.8335, 0.6014], ["Ga", 0.5005, 0.9972, 0.5998], ["Ga", 0.6675, 0.335, 0.6013], ["Ga", 0.8336, 0.6656, 0.601], ["Ga", 0.8352, 0.1644, 0.601], ["N", 0.1698, 0.6658, 0.5868], ["N", 0.3351, 1.0, 0.5876], ["N", 0.1704, 0.1655, 0.5872], ["N", 0.3377, 0.4976, 0.588], ["N", 0.5027, 0.8317, 0.5876], ["N", 0.4978, 0.3294, 0.5891], ["N", 0.6677, 0.666, 0.5881], ["N", 0.834, 0.999, 0.5871], ["N", 0.6683, 0.1672, 0.5882], ["N", 0.8357, 0.4982, 0.5876], ["N", 0.0014, 0.833, 0.5879], ["N", 0.9999, 0.3302, 0.5873], ["Ga", 0.1672, 0.6668, 0.5453], ["Ga", 0.3334, 0.0007, 0.5458], ["Ga", 0.1677, 0.1664, 0.5457], ["Ga", 0.3348, 0.4997, 0.5461], ["Ga", 0.5006, 0.8331, 0.5457], ["Ga", 0.499, 0.3328, 0.5468], ["Ga", 0.6662, 0.6662, 0.5463], ["Ga", 0.8332, 0.9997, 0.5456], ["Ga", 0.6672, 0.1672, 0.546], ["Ga", 0.8335, 0.4997, 0.5458], ["Ga", 0.9999, 0.8332, 0.5459], ["Ga", 0.9998, 0.3327, 0.5455], ["N", 0.0, 0.5, 0.5323], ["N", 0.1667, 0.8333, 0.5323], ["N", 0.0, 0.0, 0.5323], ["N", 0.1667, 0.3333, 0.5323], ["N", 0.3333, 0.6667, 0.5323], ["N", 0.3333, 0.1667, 0.5323], ["N", 0.5, 0.5, 0.5323], ["N", 0.6667, 0.8333, 0.5323], ["N", 0.5, 0.0, 0.5323], ["N", 0.6667, 0.3333, 0.5323], ["N", 0.8333, 0.6667, 0.5323], ["N", 0.8333, 0.1667, 0.5323], ["Ga", 0.0, 0.5, 0.4903], ["Ga", 0.1667, 0.8333, 0.4903], ["Ga", 0.0, 0.0, 0.4903], ["Ga", 0.1667, 0.3333, 0.4903], ["Ga", 0.3333, 0.6667, 0.4903], ["Ga", 0.3333, 0.1667, 0.4903], ["Ga", 0.5, 0.5, 0.4903], ["Ga", 0.6667, 0.8333, 0.4903], ["Ga", 0.5, 0.0, 0.4903], ["Ga", 0.6667, 0.3333, 0.4903], ["Ga", 0.8333, 0.6667, 0.4903], ["Ga", 0.8333, 0.1667, 0.4903], ["N", 0.1667, 0.6667, 0.4766], ["N", 0.3333, 1.0, 0.4766], ["N", 0.1667, 0.1667, 0.4766], ["N", 0.3333, 0.5, 0.4766], ["N", 0.5, 0.8333, 0.4766], ["N", 0.5, 0.3333, 0.4766], ["N", 0.6667, 0.6667, 0.4766], ["N", 0.8333, 1.0, 0.4766], ["N", 0.6667, 0.1667, 0.4766], ["N", 0.8333, 0.5, 0.4766], ["N", 0.0, 0.8333, 0.4766], ["N", 1.0, 0.3333, 0.4766], ["Ga", 0.1667, 0.6667, 0.4346], ["Ga", 0.3333, 1.0, 0.4346], ["Ga", 0.1667, 0.1667, 0.4346], ["Ga", 0.3333, 0.5, 0.4346], ["Ga", 0.5, 0.8333, 0.4346], ["Ga", 0.5, 0.3333, 0.4346], ["Ga", 0.6667, 0.6667, 0.4346], ["Ga", 0.8333, 1.0, 0.4346], ["Ga", 0.6667, 0.1667, 0.4346], ["Ga", 0.8333, 0.5, 0.4346], ["Ga", 0.0, 0.8333, 0.4346], ["Ga", 1.0, 0.3333, 0.4346], ["N", 0.0, 0.5, 0.4209], ["N", 0.1667, 0.8333, 0.4209], ["N", 0.0, 0.0, 0.4209], ["N", 0.1667, 0.3333, 0.4209], ["N", 0.3333, 0.6667, 0.4209], ["N", 0.3333, 0.1667, 0.4209], ["N", 0.5, 0.5, 0.4209], ["N", 0.6667, 0.8333, 0.4209], ["N", 0.5, 0.0, 0.4209], ["N", 0.6667, 0.3333, 0.4209], ["N", 0.8333, 0.6667, 0.4209], ["N", 0.8333, 0.1667, 0.4209], ["Ga", 0.0, 0.5, 0.3789], ["Ga", 0.1667, 0.8333, 0.3789], ["Ga", 0.0, 0.0, 0.3789], ["Ga", 0.1667, 0.3333, 0.3789], ["Ga", 0.3333, 0.6667, 0.3789], ["Ga", 0.3333, 0.1667, 0.3789], ["Ga", 0.5, 0.5, 0.3789], ["Ga", 0.6667, 0.8333, 0.3789], ["Ga", 0.5, 0.0, 0.3789], ["Ga", 0.6667, 0.3333, 0.3789], ["Ga", 0.8333, 0.6667, 0.3789], ["Ga", 0.8333, 0.1667, 0.3789], ["N", 0.1667, 0.6667, 0.3652], ["N", 0.3333, 1.0, 0.3652], ["N", 0.1667, 0.1667, 0.3652], ["N", 0.3333, 0.5, 0.3652], ["N", 0.5, 0.8333, 0.3652], ["N", 0.5, 0.3333, 0.3652], ["N", 0.6667, 0.6667, 0.3652], ["N", 0.8333, 1.0, 0.3652], ["N", 0.6667, 0.1667, 0.3652], ["N", 0.8333, 0.5, 0.3652], ["N", 0.0, 0.8333, 0.3652], ["N", 1.0, 0.3333, 0.3652], ["H", 0.3333, 1.0, 0.3433], ["H", 0.1667, 0.1667, 0.3433], ["H", 0.3333, 0.5, 0.3433], ["H", 0.5, 0.8333, 0.3433], ["H", 0.6667, 0.6667, 0.3433], ["H", 0.6667, 0.1667, 0.3433], ["H", 0.8333, 0.5, 0.3433], ["H", 0.0, 0.8333, 0.3433], ["H", 1.0, 0.3333, 0.3433], ["Ga", 0.9982, 0.5011, 0.9981], ["Ga", 0.1635, 0.8327, 1.0], ["Ga", 0.996, 0.9995, 0.0], ["Ga", 0.1634, 0.3345, 0.001], ["Ga", 0.3323, 0.6703, 0.9995], ["Ga", 0.3299, 0.1665, 0.9998], ["Ga", 0.4964, 0.4998, 0.9997], ["Ga", 0.6648, 0.8325, 0.0006], ["Ga", 0.4979, 0.9997, 0.0011], ["Ga", 0.6641, 0.3331, 0.0007], ["Ga", 0.8306, 0.6675, 0.9999], ["Ga", 0.8295, 0.1657, 0.0013], ["N", 0.1631, 0.6672, 0.0141], ["N", 0.3308, 0.0001, 0.0134], ["N", 0.1636, 0.1657, 0.0137], ["N", 0.3313, 0.5014, 0.0135], ["N", 0.5007, 0.8352, 0.0142], ["N", 0.496, 0.3325, 0.0138], ["N", 0.6628, 0.6653, 0.0138], ["N", 0.8315, 0.9995, 0.0144], ["N", 0.6648, 0.1681, 0.0145], ["N", 0.8311, 0.5008, 0.0131], ["N", 0.9966, 0.8331, 0.0135], ["N", 0.9962, 0.334, 0.0136], ["Ga", 0.1661, 0.6665, 0.0554], ["Ga", 0.3329, 0.9999, 0.0555], ["Ga", 0.1664, 0.1663, 0.0556], ["Ga", 0.3335, 0.5007, 0.0554], ["Ga", 0.5001, 0.8333, 0.0557], ["Ga", 0.4994, 0.3332, 0.0556], ["Ga", 0.6662, 0.6664, 0.0556], ["Ga", 0.8333, 0.9998, 0.0559], ["Ga", 0.6666, 0.167, 0.056], ["Ga", 0.8338, 0.5004, 0.0552], ["Ga", 0.9997, 0.8332, 0.0555], ["Ga", 0.9996, 0.3341, 0.0555], ["N", 0.0, 0.5, 0.0694], ["N", 0.1667, 0.8333, 0.0694], ["N", 0.0, 0.0, 0.0694], ["N", 0.1667, 0.3333, 0.0694], ["N", 0.3333, 0.6667, 0.0694], ["N", 0.3333, 0.1667, 0.0694], ["N", 0.5, 0.5, 0.0694], ["N", 0.6667, 0.8333, 0.0694], ["N", 0.5, 0.0, 0.0694], ["N", 0.6667, 0.3333, 0.0694], ["N", 0.8333, 0.6667, 0.0694], ["N", 0.8333, 0.1667, 0.0694], ["Ga", 0.0, 0.5, 0.1114], ["Ga", 0.1667, 0.8333, 0.1114], ["Ga", 0.0, 0.0, 0.1114], ["Ga", 0.1667, 0.3333, 0.1114], ["Ga", 0.3333, 0.6667, 0.1114], ["Ga", 0.3333, 0.1667, 0.1114], ["Ga", 0.5, 0.5, 0.1114], ["Ga", 0.6667, 0.8333, 0.1114], ["Ga", 0.5, 0.0, 0.1114], ["Ga", 0.6667, 0.3333, 0.1114], ["Ga", 0.8333, 0.6667, 0.1114], ["Ga", 0.8333, 0.1667, 0.1114], ["N", 0.1667, 0.6667, 0.1251], ["N", 0.3333, 1.0, 0.1251], ["N", 0.1667, 0.1667, 0.1251], ["N", 0.3333, 0.5, 0.1251], ["N", 0.5, 0.8333, 0.1251], ["N", 0.5, 0.3333, 0.1251], ["N", 0.6667, 0.6667, 0.1251], ["N", 0.8333, 1.0, 0.1251], ["N", 0.6667, 0.1667, 0.1251], ["N", 0.8333, 0.5, 0.1251], ["N", 0.0, 0.8333, 0.1251], ["N", 1.0, 0.3333, 0.1251], ["Ga", 0.1667, 0.6667, 0.1671], ["Ga", 0.3333, 1.0, 0.1671], ["Ga", 0.1667, 0.1667, 0.1671], ["Ga", 0.3333, 0.5, 0.1671], ["Ga", 0.5, 0.8333, 0.1671], ["Ga", 0.5, 0.3333, 0.1671], ["Ga", 0.6667, 0.6667, 0.1671], ["Ga", 0.8333, 1.0, 0.1671], ["Ga", 0.6667, 0.1667, 0.1671], ["Ga", 0.8333, 0.5, 0.1671], ["Ga", 0.0, 0.8333, 0.1671], ["Ga", 1.0, 0.3333, 0.1671], ["N", 0.0, 0.5, 0.1808], ["N", 0.1667, 0.8333, 0.1808], ["N", 0.0, 0.0, 0.1808], ["N", 0.1667, 0.3333, 0.1808], ["N", 0.3333, 0.6667, 0.1808], ["N", 0.3333, 0.1667, 0.1808], ["N", 0.5, 0.5, 0.1808], ["N", 0.6667, 0.8333, 0.1808], ["N", 0.5, 0.0, 0.1808], ["N", 0.6667, 0.3333, 0.1808], ["N", 0.8333, 0.6667, 0.1808], ["N", 0.8333, 0.1667, 0.1808], ["Ga", 0.0, 0.5, 0.2228], ["Ga", 0.1667, 0.8333, 0.2228], ["Ga", 0.0, 0.0, 0.2228], ["Ga", 0.1667, 0.3333, 0.2228], ["Ga", 0.3333, 0.6667, 0.2228], ["Ga", 0.3333, 0.1667, 0.2228], ["Ga", 0.5, 0.5, 0.2228], ["Ga", 0.6667, 0.8333, 0.2228], ["Ga", 0.5, 0.0, 0.2228], ["Ga", 0.6667, 0.3333, 0.2228], ["Ga", 0.8333, 0.6667, 0.2228], ["Ga", 0.8333, 0.1667, 0.2228], ["N", 0.1667, 0.6667, 0.2365], ["N", 0.3333, 1.0, 0.2365], ["N", 0.1667, 0.1667, 0.2365], ["N", 0.3333, 0.5, 0.2365], ["N", 0.5, 0.8333, 0.2365], ["N", 0.5, 0.3333, 0.2365], ["N", 0.6667, 0.6667, 0.2365], ["N", 0.8333, 1.0, 0.2365], ["N", 0.6667, 0.1667, 0.2365], ["N", 0.8333, 0.5, 0.2365], ["N", 0.0, 0.8333, 0.2365], ["N", 1.0, 0.3333, 0.2365], ["H", 0.3333, 1.0, 0.2584], ["H", 0.1667, 0.1667, 0.2584], ["H", 0.3333, 0.5, 0.2584], ["H", 0.5, 0.8333, 0.2584], ["H", 0.6667, 0.6667, 0.2584], ["H", 0.6667, 0.1667, 0.2584], ["H", 0.8333, 0.5, 0.2584], ["H", 0.0, 0.8333, 0.2584], ["H", 1.0, 0.3333, 0.2584], ["Hf", 0.6617, 0.17, 0.6626], ["O", 0.5308, 0.4126, 0.6994], ["O", 0.1539, 0.8328, 0.9599], ["O", 0.0526, 0.2391, 0.7741], ["Hf", 0.5033, 0.7926, 0.6688], ["O", 0.0294, 0.5421, 0.8684], ["O", 0.219, 0.6697, 0.8188], ["O", 0.9898, 0.9912, 0.9597], ["O", 0.5669, 0.9216, 0.9082], ["O", 0.7721, 0.2615, 0.859], ["O", 0.9422, 0.2898, 0.9034], ["Ga", 0.7022, 0.7576, 0.7248], ["O", 0.3484, 0.3767, 0.8058], ["O", 0.1396, 0.3667, 0.8533], ["Hf", 0.3791, 0.2735, 0.8363], ["O", 0.2086, 0.6863, 0.9088], ["Ga", 0.5239, 0.1478, 0.7835], ["O", 0.9995, 0.032, 0.6389], ["Hf", 0.16, 0.1741, 0.6675], ["O", 0.3233, 0.1604, 0.9593], ["O", 0.3492, 0.6538, 0.6398], ["O", 0.6854, 0.6578, 0.9091], ["O", 0.6559, 0.1796, 0.9096], ["Ga", 0.8906, 0.4364, 0.7091], ["O", 0.9385, 0.4537, 0.7459], ["Ga", 0.0735, 0.1851, 0.8603], ["O", 0.3916, 0.9594, 0.7954], ["O", 0.9767, 0.0541, 0.6905], ["O", 0.7394, 0.7458, 0.848], ["O", 0.1449, 0.1653, 0.9182], ["Hf", 0.4168, 0.5101, 0.7157], ["O", 0.0978, 0.0334, 0.758], ["Ga", 0.5021, 0.7524, 0.7635], ["O", 0.0717, 0.8084, 0.6891], ["Hf", 0.0232, 0.6147, 0.8278], ["Hf", 0.2016, 0.9405, 0.7854], ["O", 0.1564, 0.3201, 0.9613], ["O", 0.7763, 0.2541, 0.6974], ["O", 0.7987, 0.5156, 0.8391], ["Hf", 0.2426, 0.2437, 0.7761], ["O", 0.8386, 0.6453, 0.64], ["O", 0.9371, 0.4348, 0.8081], ["O", 0.1814, 0.8454, 0.7426], ["Hf", 0.8209, 0.8299, 0.932], ["O", 0.0796, 0.5542, 0.6932], ["O", 0.1607, 0.3263, 0.6392], ["Hf", 0.3727, 0.8597, 0.8939], ["O", 0.5245, 0.0268, 0.9616], ["O", 0.5141, 0.4374, 0.8592], ["O", 0.6594, 0.9872, 0.6855], ["Hf", 0.9997, 0.6559, 0.6617], ["O", 0.5472, 0.8049, 0.8015], ["Ga", 0.8707, 0.3999, 0.887], ["O", 0.3325, 0.6986, 0.9618], ["O", 0.2214, 0.1637, 0.8624], ["Hf", 0.1543, 0.9872, 0.9335], ["O", 0.3762, 0.7064, 0.8656], ["Hf", 0.6478, 0.0569, 0.7259], ["Hf", 0.192, 0.4953, 0.6645], ["Ga", 0.1676, 0.6691, 0.9476], ["O", 0.8567, 0.9641, 0.7962], ["O", 0.8347, 0.1553, 0.7447], ["O", 0.3509, 0.8458, 0.6847], ["O", 0.4926, 0.4844, 0.9598], ["Hf", 0.6674, 0.4978, 0.9363], ["O", 0.2445, 0.1072, 0.701], ["Hf", 0.7347, 0.0855, 0.8831], ["O", 0.039, 0.5131, 0.6395], ["O", 0.8206, 0.5285, 0.6872], ["O", 0.367, 0.1462, 0.7623], ["O", 0.6142, 0.9609, 0.85], ["Hf", 0.4404, 0.223, 0.7208], ["O", 0.5972, 0.7006, 0.6923], ["Hf", 0.9876, 0.1959, 0.9349], ["O", 0.2943, 0.1221, 0.6435], ["Hf", 0.9162, 0.3167, 0.7743], ["O", 0.4885, 0.3316, 0.917], ["O", 0.9897, 0.8605, 0.9113], ["O", 0.1762, 0.8252, 0.6398], ["O", 0.7768, 0.4857, 0.9008], ["O", 0.8219, 0.1454, 0.9615], ["Ga", 0.6533, 0.9853, 0.9446], ["O", 0.4952, 0.9939, 0.64], ["Ga", 0.655, 0.4817, 0.6646], ["O", 0.8166, 0.1502, 0.6412], ["O", 0.827, 0.0126, 0.9151], ["Ga", 0.84, 0.0069, 0.6599], ["O", 0.8842, 0.8432, 0.7332], ["O", 0.0527, 0.7844, 0.8062], ["O", 0.4604, 0.8824, 0.7386], ["Hf", 0.2719, 0.7394, 0.7223], ["O", 0.5866, 0.1872, 0.7425], ["Hf", 0.3231, 0.3471, 0.9341], ["O", 0.2837, 0.46, 0.9086], ["O", 0.5633, 0.6265, 0.7477], ["Ga", 0.332, 0.9777, 0.6608], ["Hf", 0.7347, 0.8971, 0.8296], ["O", 0.4863, 0.1241, 0.6872], ["O", 0.651, 0.3353, 0.9608], ["Hf", 0.2097, 0.5296, 0.8784], ["Hf", 0.9051, 0.024, 0.7582], ["O", 0.8854, 0.0643, 0.8561], ["O", 0.3334, 0.0049, 0.9147], ["O", 0.3463, 0.6265, 0.6929], ["O", 0.6908, 0.9019, 0.7443], ["O", 0.0091, 0.5148, 0.9592], ["Hf", 0.0831, 0.9309, 0.719], ["O", 0.677, 0.8458, 0.9607], ["O", 0.8041, 0.6698, 0.96], ["O", 0.3492, 0.9278, 0.857], ["O", 0.6788, 0.8544, 0.6414], ["O", 0.2311, 0.3633, 0.6896], ["Hf", 0.4023, 0.8299, 0.8283], ["Hf", 0.7, 0.5739, 0.8683], ["O", 0.6675, 0.333, 0.642], ["O", 0.5389, 0.2518, 0.8173], ["O", 0.3453, 0.3379, 0.7394], ["O", 0.3256, 0.6184, 0.7464], ["Hf", 0.5083, 0.1687, 0.9342], ["Ga", 0.7338, 0.3266, 0.8258], ["O", 0.7191, 0.2092, 0.7929], ["O", 0.2287, 0.1049, 0.8077], ["O", 0.5283, 0.5025, 0.6431]]}, "structure_after_r2scan": {"lattice_angstrom": [[9.567, 5.524, 0.0], [-9.567, 5.524, 0.0], [0.0, 0.0, 46.633]], "sites_fractional": [["Ga", 0.0037, 0.4988, 0.6], ["Ga", 0.1679, 0.8323, 0.6015], ["Ga", 0.001, 0.0, 0.6009], ["Ga", 0.1667, 0.3291, 0.5998], ["Ga", 0.3353, 0.6638, 0.5999], ["Ga", 0.3301, 0.161, 0.6038], ["Ga", 0.5046, 0.4988, 0.6047], ["Ga", 0.6702, 0.8332, 0.6015], ["Ga", 0.4996, 0.9969, 0.5997], ["Ga", 0.667, 0.3348, 0.6015], ["Ga", 0.8344, 0.6661, 0.6021], ["Ga", 0.8344, 0.1646, 0.6008], ["N", 0.1699, 0.6672, 0.5871], ["N", 0.3333, 0.9988, 0.5879], ["N", 0.1692, 0.1643, 0.5875], ["N", 0.337, 0.4966, 0.5882], ["N", 0.5023, 0.8315, 0.5876], ["N", 0.4972, 0.3286, 0.5892], ["N", 0.6683, 0.6658, 0.5884], ["N", 0.8341, 0.9993, 0.5872], ["N", 0.6675, 0.1671, 0.5881], ["N", 0.8351, 0.4986, 0.5879], ["N", 0.0011, 0.8327, 0.5882], ["N", 0.9999, 0.3308, 0.5873], ["Ga", 0.1674, 0.6674, 0.5456], ["Ga", 0.3328, 0.0004, 0.5461], ["Ga", 0.1675, 0.1661, 0.5459], ["Ga", 0.3348, 0.4994, 0.5463], ["Ga", 0.5007, 0.8331, 0.5457], ["Ga", 0.4988, 0.3326, 0.5469], ["Ga", 0.6666, 0.6662, 0.5465], ["Ga", 0.8333, 0.9997, 0.5457], ["Ga", 0.667, 0.1674, 0.546], ["Ga", 0.8334, 0.5, 0.546], ["Ga", 0.9999, 0.8331, 0.5462], ["Ga", 0.9998, 0.3329, 0.5456], ["N", 0.0, 0.5, 0.5323], ["N", 0.1667, 0.8333, 0.5323], ["N", 0.0, 0.0, 0.5323], ["N", 0.1667, 0.3333, 0.5323], ["N", 0.3333, 0.6667, 0.5323], ["N", 0.3333, 0.1667, 0.5323], ["N", 0.5, 0.5, 0.5323], ["N", 0.6667, 0.8333, 0.5323], ["N", 0.5, 0.0, 0.5323], ["N", 0.6667, 0.3333, 0.5323], ["N", 0.8333, 0.6667, 0.5323], ["N", 0.8333, 0.1667, 0.5323], ["Ga", 0.0, 0.5, 0.4903], ["Ga", 0.1667, 0.8333, 0.4903], ["Ga", 0.0, 0.0, 0.4903], ["Ga", 0.1667, 0.3333, 0.4903], ["Ga", 0.3333, 0.6667, 0.4903], ["Ga", 0.3333, 0.1667, 0.4903], ["Ga", 0.5, 0.5, 0.4903], ["Ga", 0.6667, 0.8333, 0.4903], ["Ga", 0.5, 0.0, 0.4903], ["Ga", 0.6667, 0.3333, 0.4903], ["Ga", 0.8333, 0.6667, 0.4903], ["Ga", 0.8333, 0.1667, 0.4903], ["N", 0.1667, 0.6667, 0.4766], ["N", 0.3333, 1.0, 0.4766], ["N", 0.1667, 0.1667, 0.4766], ["N", 0.3333, 0.5, 0.4766], ["N", 0.5, 0.8333, 0.4766], ["N", 0.5, 0.3333, 0.4766], ["N", 0.6667, 0.6667, 0.4766], ["N", 0.8333, 1.0, 0.4766], ["N", 0.6667, 0.1667, 0.4766], ["N", 0.8333, 0.5, 0.4766], ["N", 0.0, 0.8333, 0.4766], ["N", 1.0, 0.3333, 0.4766], ["Ga", 0.1667, 0.6667, 0.4346], ["Ga", 0.3333, 1.0, 0.4346], ["Ga", 0.1667, 0.1667, 0.4346], ["Ga", 0.3333, 0.5, 0.4346], ["Ga", 0.5, 0.8333, 0.4346], ["Ga", 0.5, 0.3333, 0.4346], ["Ga", 0.6667, 0.6667, 0.4346], ["Ga", 0.8333, 1.0, 0.4346], ["Ga", 0.6667, 0.1667, 0.4346], ["Ga", 0.8333, 0.5, 0.4346], ["Ga", 0.0, 0.8333, 0.4346], ["Ga", 1.0, 0.3333, 0.4346], ["N", 0.0, 0.5, 0.4209], ["N", 0.1667, 0.8333, 0.4209], ["N", 0.0, 0.0, 0.4209], ["N", 0.1667, 0.3333, 0.4209], ["N", 0.3333, 0.6667, 0.4209], ["N", 0.3333, 0.1667, 0.4209], ["N", 0.5, 0.5, 0.4209], ["N", 0.6667, 0.8333, 0.4209], ["N", 0.5, 0.0, 0.4209], ["N", 0.6667, 0.3333, 0.4209], ["N", 0.8333, 0.6667, 0.4209], ["N", 0.8333, 0.1667, 0.4209], ["Ga", 0.0, 0.5, 0.3789], ["Ga", 0.1667, 0.8333, 0.3789], ["Ga", 0.0, 0.0, 0.3789], ["Ga", 0.1667, 0.3333, 0.3789], ["Ga", 0.3333, 0.6667, 0.3789], ["Ga", 0.3333, 0.1667, 0.3789], ["Ga", 0.5, 0.5, 0.3789], ["Ga", 0.6667, 0.8333, 0.3789], ["Ga", 0.5, 0.0, 0.3789], ["Ga", 0.6667, 0.3333, 0.3789], ["Ga", 0.8333, 0.6667, 0.3789], ["Ga", 0.8333, 0.1667, 0.3789], ["N", 0.1667, 0.6667, 0.3652], ["N", 0.3333, 1.0, 0.3652], ["N", 0.1667, 0.1667, 0.3652], ["N", 0.3333, 0.5, 0.3652], ["N", 0.5, 0.8333, 0.3652], ["N", 0.5, 0.3333, 0.3652], ["N", 0.6667, 0.6667, 0.3652], ["N", 0.8333, 1.0, 0.3652], ["N", 0.6667, 0.1667, 0.3652], ["N", 0.8333, 0.5, 0.3652], ["N", 0.0, 0.8333, 0.3652], ["N", 1.0, 0.3333, 0.3652], ["H", 0.3333, 1.0, 0.3433], ["H", 0.1667, 0.1667, 0.3433], ["H", 0.3333, 0.5, 0.3433], ["H", 0.5, 0.8333, 0.3433], ["H", 0.6667, 0.6667, 0.3433], ["H", 0.6667, 0.1667, 0.3433], ["H", 0.8333, 0.5, 0.3433], ["H", 0.0, 0.8333, 0.3433], ["H", 1.0, 0.3333, 0.3433], ["Ga", 0.9991, 0.5024, 0.999], ["Ga", 0.1646, 0.8339, 0.0002], ["Ga", 0.9976, 0.0002, 0.0001], ["Ga", 0.165, 0.3358, 0.0013], ["Ga", 0.3334, 0.6716, 0.9997], ["Ga", 0.3318, 0.1675, 0.9997], ["Ga", 0.4979, 0.5013, 0.9998], ["Ga", 0.6663, 0.8353, 0.0], ["Ga", 0.5002, 0.0013, 0.0008], ["Ga", 0.6656, 0.3345, 0.0005], ["Ga", 0.8319, 0.6694, 0.9998], ["Ga", 0.8323, 0.1679, 0.0012], ["N", 0.1646, 0.6688, 0.0144], ["N", 0.3329, 0.0013, 0.0133], ["N", 0.1653, 0.1668, 0.0136], ["N", 0.3329, 0.5028, 0.0135], ["N", 0.5022, 0.8368, 0.0141], ["N", 0.4977, 0.3337, 0.0137], ["N", 0.6642, 0.6678, 0.0135], ["N", 0.8332, 0.0011, 0.0142], ["N", 0.667, 0.1697, 0.0143], ["N", 0.8315, 0.5024, 0.0132], ["N", 0.9979, 0.8341, 0.0137], ["N", 0.9982, 0.3354, 0.0139], ["Ga", 0.1663, 0.6668, 0.0555], ["Ga", 0.3332, 0.0001, 0.0554], ["Ga", 0.1665, 0.1664, 0.0555], ["Ga", 0.3336, 0.5008, 0.0554], ["Ga", 0.5004, 0.8336, 0.0556], ["Ga", 0.4995, 0.3333, 0.0555], ["Ga", 0.6663, 0.6668, 0.0554], ["Ga", 0.8334, 0.9999, 0.0557], ["Ga", 0.6668, 0.1673, 0.0558], ["Ga", 0.8336, 0.5006, 0.0552], ["Ga", 0.9997, 0.8332, 0.0555], ["Ga", 0.9998, 0.3341, 0.0556], ["N", 0.0, 0.5, 0.0694], ["N", 0.1667, 0.8333, 0.0694], ["N", 0.0, 0.0, 0.0694], ["N", 0.1667, 0.3333, 0.0694], ["N", 0.3333, 0.6667, 0.0694], ["N", 0.3333, 0.1667, 0.0694], ["N", 0.5, 0.5, 0.0694], ["N", 0.6667, 0.8333, 0.0694], ["N", 0.5, 0.0, 0.0694], ["N", 0.6667, 0.3333, 0.0694], ["N", 0.8333, 0.6667, 0.0694], ["N", 0.8333, 0.1667, 0.0694], ["Ga", 0.0, 0.5, 0.1114], ["Ga", 0.1667, 0.8333, 0.1114], ["Ga", 0.0, 0.0, 0.1114], ["Ga", 0.1667, 0.3333, 0.1114], ["Ga", 0.3333, 0.6667, 0.1114], ["Ga", 0.3333, 0.1667, 0.1114], ["Ga", 0.5, 0.5, 0.1114], ["Ga", 0.6667, 0.8333, 0.1114], ["Ga", 0.5, 0.0, 0.1114], ["Ga", 0.6667, 0.3333, 0.1114], ["Ga", 0.8333, 0.6667, 0.1114], ["Ga", 0.8333, 0.1667, 0.1114], ["N", 0.1667, 0.6667, 0.1251], ["N", 0.3333, 1.0, 0.1251], ["N", 0.1667, 0.1667, 0.1251], ["N", 0.3333, 0.5, 0.1251], ["N", 0.5, 0.8333, 0.1251], ["N", 0.5, 0.3333, 0.1251], ["N", 0.6667, 0.6667, 0.1251], ["N", 0.8333, 1.0, 0.1251], ["N", 0.6667, 0.1667, 0.1251], ["N", 0.8333, 0.5, 0.1251], ["N", 0.0, 0.8333, 0.1251], ["N", 1.0, 0.3333, 0.1251], ["Ga", 0.1667, 0.6667, 0.1671], ["Ga", 0.3333, 1.0, 0.1671], ["Ga", 0.1667, 0.1667, 0.1671], ["Ga", 0.3333, 0.5, 0.1671], ["Ga", 0.5, 0.8333, 0.1671], ["Ga", 0.5, 0.3333, 0.1671], ["Ga", 0.6667, 0.6667, 0.1671], ["Ga", 0.8333, 1.0, 0.1671], ["Ga", 0.6667, 0.1667, 0.1671], ["Ga", 0.8333, 0.5, 0.1671], ["Ga", 0.0, 0.8333, 0.1671], ["Ga", 1.0, 0.3333, 0.1671], ["N", 0.0, 0.5, 0.1808], ["N", 0.1667, 0.8333, 0.1808], ["N", 0.0, 0.0, 0.1808], ["N", 0.1667, 0.3333, 0.1808], ["N", 0.3333, 0.6667, 0.1808], ["N", 0.3333, 0.1667, 0.1808], ["N", 0.5, 0.5, 0.1808], ["N", 0.6667, 0.8333, 0.1808], ["N", 0.5, 0.0, 0.1808], ["N", 0.6667, 0.3333, 0.1808], ["N", 0.8333, 0.6667, 0.1808], ["N", 0.8333, 0.1667, 0.1808], ["Ga", 0.0, 0.5, 0.2228], ["Ga", 0.1667, 0.8333, 0.2228], ["Ga", 0.0, 0.0, 0.2228], ["Ga", 0.1667, 0.3333, 0.2228], ["Ga", 0.3333, 0.6667, 0.2228], ["Ga", 0.3333, 0.1667, 0.2228], ["Ga", 0.5, 0.5, 0.2228], ["Ga", 0.6667, 0.8333, 0.2228], ["Ga", 0.5, 0.0, 0.2228], ["Ga", 0.6667, 0.3333, 0.2228], ["Ga", 0.8333, 0.6667, 0.2228], ["Ga", 0.8333, 0.1667, 0.2228], ["N", 0.1667, 0.6667, 0.2365], ["N", 0.3333, 1.0, 0.2365], ["N", 0.1667, 0.1667, 0.2365], ["N", 0.3333, 0.5, 0.2365], ["N", 0.5, 0.8333, 0.2365], ["N", 0.5, 0.3333, 0.2365], ["N", 0.6667, 0.6667, 0.2365], ["N", 0.8333, 1.0, 0.2365], ["N", 0.6667, 0.1667, 0.2365], ["N", 0.8333, 0.5, 0.2365], ["N", 0.0, 0.8333, 0.2365], ["N", 1.0, 0.3333, 0.2365], ["H", 0.3333, 1.0, 0.2584], ["H", 0.1667, 0.1667, 0.2584], ["H", 0.3333, 0.5, 0.2584], ["H", 0.5, 0.8333, 0.2584], ["H", 0.6667, 0.6667, 0.2584], ["H", 0.6667, 0.1667, 0.2584], ["H", 0.8333, 0.5, 0.2584], ["H", 0.0, 0.8333, 0.2584], ["H", 1.0, 0.3333, 0.2584], ["Hf", 0.6579, 0.1672, 0.6624], ["O", 0.5305, 0.4086, 0.6997], ["O", 0.1538, 0.8335, 0.9601], ["O", 0.051, 0.2366, 0.7723], ["Hf", 0.5009, 0.7879, 0.6687], ["O", 0.0254, 0.5457, 0.8674], ["O", 0.2135, 0.6748, 0.8158], ["O", 0.9922, 0.9865, 0.96], ["O", 0.5641, 0.9213, 0.9074], ["O", 0.7712, 0.2604, 0.8594], ["O", 0.9735, 0.328, 0.9046], ["Ga", 0.7007, 0.7535, 0.7244], ["O", 0.3467, 0.3798, 0.8049], ["O", 0.1342, 0.363, 0.8529], ["Hf", 0.3794, 0.2805, 0.836], ["O", 0.201, 0.6818, 0.9095], ["Ga", 0.5228, 0.1482, 0.7842], ["O", 0.9944, 0.0229, 0.6398], ["Hf", 0.1531, 0.1681, 0.6685], ["O", 0.3269, 0.1607, 0.9594], ["O", 0.3466, 0.6516, 0.6396], ["O", 0.689, 0.6627, 0.909], ["O", 0.6704, 0.1817, 0.9109], ["Ga", 0.8859, 0.428, 0.7092], ["O", 0.9331, 0.4516, 0.7461], ["Ga", 0.0715, 0.1806, 0.8584], ["O", 0.3935, 0.963, 0.7972], ["O", 0.9674, 0.0696, 0.6904], ["O", 0.7374, 0.7469, 0.8466], ["O", 0.146, 0.1665, 0.919], ["Hf", 0.413, 0.5071, 0.7155], ["O", 0.0965, 0.0251, 0.7588], ["Ga", 0.4911, 0.7438, 0.7627], ["O", 0.0909, 0.7755, 0.6966], ["Hf", 0.0192, 0.6155, 0.8275], ["Hf", 0.2012, 0.9397, 0.7884], ["O", 0.1598, 0.3226, 0.9617], ["O", 0.7674, 0.2471, 0.6978], ["O", 0.7942, 0.5145, 0.8391], ["Hf", 0.2404, 0.2421, 0.776], ["O", 0.8455, 0.6503, 0.6411], ["O", 0.9343, 0.4343, 0.8079], ["O", 0.1884, 0.8413, 0.7474], ["Hf", 0.8245, 0.8355, 0.932], ["O", 0.0724, 0.5321, 0.693], ["O", 0.155, 0.3191, 0.6393], ["Hf", 0.3668, 0.8521, 0.894], ["O", 0.5306, 0.032, 0.9614], ["O", 0.5129, 0.4419, 0.8596], ["O", 0.654, 0.9843, 0.6848], ["Hf", 0.0022, 0.6516, 0.6628], ["O", 0.5423, 0.7994, 0.8005], ["Ga", 0.8689, 0.4015, 0.8871], ["O", 0.331, 0.699, 0.962], ["O", 0.2239, 0.1682, 0.8628], ["Hf", 0.156, 0.9877, 0.9335], ["O", 0.3605, 0.6956, 0.8654], ["Hf", 0.6422, 0.0512, 0.7256], ["Hf", 0.1903, 0.4888, 0.6643], ["Ga", 0.1654, 0.6688, 0.9481], ["O", 0.8538, 0.9642, 0.7934], ["O", 0.8252, 0.1534, 0.7456], ["O", 0.354, 0.8455, 0.6847], ["O", 0.4939, 0.4858, 0.9599], ["Hf", 0.6686, 0.5015, 0.9361], ["O", 0.2332, 0.0895, 0.7016], ["Hf", 0.7285, 0.078, 0.8809], ["O", 0.0392, 0.5149, 0.6393], ["O", 0.8198, 0.5255, 0.6876], ["O", 0.3659, 0.1477, 0.7632], ["O", 0.6106, 0.9521, 0.8488], ["Hf", 0.4357, 0.2189, 0.7212], ["O", 0.5932, 0.695, 0.6922], ["Hf", 0.995, 0.2102, 0.934], ["O", 0.2924, 0.1214, 0.6438], ["Hf", 0.9147, 0.3154, 0.7742], ["O", 0.4909, 0.3316, 0.917], ["O", 0.9917, 0.8646, 0.9109], ["O", 0.1693, 0.8272, 0.6415], ["O", 0.7749, 0.487, 0.9006], ["O", 0.8312, 0.1539, 0.9614], ["Ga", 0.6629, 0.9981, 0.943], ["O", 0.4922, 0.9942, 0.6397], ["Ga", 0.6536, 0.479, 0.6654], ["O", 0.8136, 0.1508, 0.6408], ["O", 0.8309, 0.0244, 0.9145], ["Ga", 0.8356, 0.0084, 0.6599], ["O", 0.8864, 0.8393, 0.7302], ["O", 0.0452, 0.7911, 0.809], ["O", 0.4565, 0.8718, 0.7383], ["Hf", 0.2629, 0.7329, 0.7213], ["O", 0.5788, 0.1794, 0.7426], ["Hf", 0.3258, 0.3467, 0.9341], ["O", 0.2863, 0.4596, 0.909], ["O", 0.5599, 0.6253, 0.7477], ["Ga", 0.3333, 0.9791, 0.6613], ["Hf", 0.732, 0.8943, 0.8269], ["O", 0.4824, 0.1219, 0.6872], ["O", 0.6525, 0.3385, 0.9606], ["Hf", 0.1957, 0.5182, 0.8801], ["Hf", 0.9063, 0.0259, 0.7556], ["O", 0.8822, 0.0628, 0.8546], ["O", 0.337, 0.004, 0.915], ["O", 0.342, 0.622, 0.6924], ["O", 0.6948, 0.9019, 0.7421], ["O", 0.0076, 0.5159, 0.9602], ["Hf", 0.0887, 0.9134, 0.7225], ["O", 0.6815, 0.8555, 0.9601], ["O", 0.8044, 0.6735, 0.96], ["O", 0.3496, 0.9242, 0.8573], ["O", 0.6763, 0.8537, 0.6413], ["O", 0.2338, 0.3594, 0.6893], ["Hf", 0.3973, 0.8223, 0.8284], ["Hf", 0.6993, 0.5778, 0.868], ["O", 0.6673, 0.3325, 0.6422], ["O", 0.5374, 0.2544, 0.818], ["O", 0.342, 0.3331, 0.7388], ["O", 0.3153, 0.6077, 0.7454], ["Hf", 0.5132, 0.1699, 0.9336], ["Ga", 0.7333, 0.3279, 0.8258], ["O", 0.7167, 0.2095, 0.7934], ["O", 0.2269, 0.1092, 0.8085], ["O", 0.5297, 0.501, 0.6432]]}, "definitions": "The barrier for holes is the channel's valence edge less the insulator's, and that for electrons is the insulator's conduction edge less the channel's. By our own rule, the glass's valence edge passes over one filled level for every 20 anions, which in oxides usually puts it 0.2 to 0.7 eV under the highest, and with nitrogen can put it further. Its conduction edge passes over up to as many empty levels that are spread over fewer than ten atoms.", "run_times": ["r²SCAN and HSE06 on the channel's crystal (4 atoms): 11 s on 16 vCPUs (Intel Xeon).", "melt, quench and vibrations of the glass with PET-MAD, 6 runs (114 atoms): 1,248 to 3,515 s each on 4 vCPUs (AMD EPYC, Intel Xeon).", "r²SCAN relaxation of the glass in the DFT code, 6 runs (114 atoms): 141 to 385 s each on 16 vCPUs (AMD EPYC).", "levels of the glass in the DFT code, once with HSE06 and twice with dielectric-dependent PBE0, 6 runs (114 atoms): 635 to 1,113 s each on 16 vCPUs (AMD EPYC, Intel Xeon).", "melt and quench of the insulator on the channel with PET-MAD, 10 runs (291 atoms): 1,010 to 2,972 s each on 16 vCPUs (AMD EPYC, Intel Xeon).", "r²SCAN relaxation of the stack in the DFT code, 10 runs (381 atoms): 409 to 801 s each on 16 vCPUs (AMD EPYC, Intel Xeon)."]}